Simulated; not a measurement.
{"material": "amorphous SiO₂/largely crystalline HfO₂ with an oxide layer of 75% Nb and 25% Ca", "family": "dipole layers between amorphous silica and largely crystalline hafnia", "design": {"dopant": "Ca", "codopant": "Nb", "share": 75}, "added_cations_1e14_per_cm2": {"Ca": 1.81, "Nb": 5.44}, "method": "Learned potentials made this structure. NEP89 quenched the two films, and PET-MAD relaxed them, and then, with every mass set to 25 u, melted the middle of the stack at 5000 K, held it at 3200 K for 4.5 ps, cooled it to 1400 K in 9 ps and then to 100 K, and relaxed it. r²SCAN at 500 eV (PAW, Γ point, dipole correction) then relaxed it for up to 12 steps, towards 0.12 eV/Å. Atoms tagged 0 stayed where the potentials put them, and those tagged 2 moved as one body. The undoped stacks' and crystalline oxides' values were calculated beforehand in the DFT code, with the same PAW files. A threshold shift is the vacuum step of a blank, which is the same stack with a layer of HfO₂, less this stack's.", "check_against_measurements": "This method missed its check: for six elements, differences between mean shifts were 0.32 V off, where 0.25 was allowed and predicting no change gives 0.44. That supports a large change's direction, and not its size. The other quantities are unchecked. No measured shift was compared for Ca. No measured shift was compared for Nb.", "limits": "There is no silicon channel, gate metal or fixed charge, and the layer was put at the interface by hand. The potentials have no explicit long-range electrostatics. PET-MAD's energies favour large dipoles more than r²SCAN's do, so it probably exaggerates differences between layers. The slab's free faces can set its gap. The melt's height is fixed by an assumed volume for each oxide, which the added thickness mostly repeats.", "note": "This is one small glass. Its step scatters from glass to glass by 0.6 to 1.2 V, depending on the layer, so only the mean of many is a prediction. A state's shares are as the DFT code divides it among the atoms, and another division would give other shares.", "zero_of_the_shifts": "The blank only adds HfO₂ to HfO₂, which should shift nothing, yet its vacuum step lies 0.26 ± 0.05 V from that of the stack with no layer, for an unknown cause. So the zero of these shifts is unsure by about that much, and those from the blank were mostly more negative than the measured ones.", "threshold_shift_of_all_cells_V": {"mean": -0.289, "standard_error": 0.073, "cells": 126, "mean_from_the_stack_with_no_layer": -0.029}, "r2SCAN": {"vacuum_step_hafnia_less_silica_eV": -1.482, "slab_gap_eV": 3.743, "highest_filled_state_shares": {"O": 0.96, "Si": 0.02, "Hf": 0.01, "Nb": 0.01, "Ca": 0.0}, "lowest_empty_state_shares": {"O": 0.31, "Si": 0.03, "Hf": 0.0, "Nb": 0.65, "Ca": 0.01}, "threshold_shift_V": 0.516, "largest_force_left_eV_per_angstrom": 0.468, "dopants": {"Ca": {"effective_coordination_number": 4.62, "oxygen_bond_angstrom": 2.397, "share_of_its_oxygens_on_Si": 0.5, "share_of_its_oxygens_on_Hf": 0.5}, "Nb": {"effective_coordination_number": 4.58, "oxygen_bond_angstrom": 1.927, "share_of_its_oxygens_on_Si": 0.27, "share_of_its_oxygens_on_Hf": 0.7}}, "Si_O_Si_bridges": 44, "oxygens_on_one_Si": 9, "O_O_bonds": 0}, "HSE06_on_that_structure": {"vacuum_step_hafnia_less_silica_eV": -1.586, "slab_gap_eV": 4.892}, "structure_from_the_learned_potentials": {"cell_angstrom": [10.5, 10.5, 29.0], "elements": "O Si Si Si O O O Si O O O O O O O Si O O Si Si O O Si O O Si O O Si O Si O Si O Si O O O Si O O O O O Si Si O O O Si O O O O Si O O Si O O O O O Si O Si O Si Si Si O O O O Hf O O O Hf Hf O Hf O Hf Hf O O Hf O O O O Hf O O O O Hf Hf O O O Hf O O Hf O O O O Hf O Hf Hf O O Hf Hf Hf O O O O O O O O O Hf O O Hf Hf Hf Hf O O O O Hf O O O O Nb O O O Nb O O Ca O Nb Ca O Nb O O O O O O O Nb O O Nb O", "tags": "0001010110010101001110110111000101111000000100001001010101111010110001011212121111122222121211121222222211212221121212112122121111212212112221111111111111111111111111111", "positions_angstrom": [[7.743, 0.365, 5.35], [9.655, 6.299, 7.969], [7.18, 1.645, 6.225], [8.528, 5.936, 10.699], [1.966, 5.513, 5.552], [2.624, 4.013, 9.454], [10.245, 7.582, 7.184], [2.799, 9.578, 10.106], [1.85, 0.267, 10.651], [6.762, 8.245, 5.156], [7.498, 1.3, 7.803], [9.752, 0.465, 10.396], [8.402, 5.485, 7.318], [8.523, 7.878, 14.322], [0.429, 5.288, 7.891], [9.326, 0.218, 11.977], [3.124, 0.401, 6.577], [3.268, 7.054, 7.315], [2.181, 7.836, 12.535], [4.519, 3.187, 12.023], [7.106, 5.548, 10.048], [9.973, 4.476, 5.599], [5.596, 5.561, 10.554], [5.456, 6.339, 11.961], [5.882, 6.712, 7.143], [10.257, 4.655, 12.59], [8.412, 7.024, 11.845], [6.042, 9.336, 12.827], [1.796, 0.036, 7.447], [5.55, 1.588, 6.026], [4.544, 6.226, 7.901], [2.562, 8.236, 10.991], [3.195, 3.532, 7.993], [9.377, 6.614, 9.501], [1.867, 3.61, 10.83], [7.823, 0.864, 12.251], [10.137, 3.41, 13.614], [1.057, 1.199, 8.341], [6.973, 10.341, 8.352], [4.412, 6.795, 5.016], [4.245, 4.676, 7.519], [9.366, 8.758, 5.165], [4.045, 2.17, 8.102], [5.143, 4.015, 10.768], [7.913, 9.271, 5.745], [8.308, 4.665, 5.921], [7.144, 5.593, 5.118], [2.264, 9.379, 8.492], [2.981, 2.834, 11.741], [2.872, 6.86, 5.737], [5.365, 10.351, 7.994], [4.69, 6.369, 9.491], [7.734, 9.245, 7.394], [4.338, 10.088, 10.563], [6.051, 6.814, 5.531], [0.658, 2.619, 10.476], [7.751, 3.126, 5.895], [9.463, 7.623, 12.971], [0.615, 7.648, 12.677], [2.662, 8.982, 13.599], [9.849, 5.872, 13.611], [1.903, 3.441, 6.981], [9.166, 4.6, 11.365], [0.908, 4.65, 6.458], [1.198, 4.747, 11.782], [4.53, 5.912, 13.216], [0.64, 10.018, 6.476], [0.274, 8.526, 5.984], [4.538, 0.976, 7.144], [0.664, 1.11, 9.933], [1.712, 7.989, 5.347], [9.286, 9.203, 12.389], [5.068, 2.043, 17.898], [2.185, 5.857, 22.162], [5.019, 2.379, 19.875], [10.158, 2.362, 21.956], [0.729, 5.818, 18.145], [2.186, 9.358, 22.165], [1.812, 7.722, 18.317], [9.74, 5.793, 19.662], [2.581, 1.048, 14.62], [4.93, 5.683, 19.86], [3.004, 9.095, 19.141], [3.652, 9.356, 23.562], [6.316, 0.614, 22.461], [7.431, 2.365, 22.163], [4.903, 5.863, 21.978], [6.316, 7.611, 22.461], [8.719, 0.626, 20.155], [4.946, 0.61, 23.935], [0.868, 4.111, 20.26], [7.762, 4.114, 23.979], [4.803, 9.62, 19.862], [3.564, 0.887, 19.896], [8.604, 7.584, 20.096], [7.428, 9.363, 22.166], [8.565, 9.218, 18.063], [3.651, 2.356, 23.563], [8.908, 2.362, 23.543], [10.2, 7.612, 23.91], [7.76, 0.614, 23.978], [10.157, 5.861, 21.956], [3.65, 5.857, 23.56], [4.903, 9.362, 21.979], [5.782, 9.553, 18.103], [1.99, 0.584, 18.662], [2.503, 7.606, 23.979], [7.458, 10.245, 15.58], [2.504, 4.107, 23.978], [4.947, 7.608, 23.936], [1.072, 0.607, 22.444], [5.916, 5.798, 18.116], [7.308, 7.608, 18.376], [1.071, 4.107, 22.441], [0.817, 0.702, 20.367], [2.503, 0.606, 23.984], [3.385, 2.372, 16.125], [8.908, 5.861, 23.543], [9.289, 0.321, 16.842], [10.366, 1.587, 18.177], [10.202, 4.108, 23.911], [5.814, 7.646, 20.106], [10.199, 0.611, 23.911], [4.947, 4.11, 23.937], [3.161, 0.427, 16.96], [4.904, 2.364, 21.98], [3.2, 6.256, 18.868], [5.285, 6.518, 14.532], [9.744, 9.255, 19.849], [0.679, 7.601, 20.148], [2.186, 2.355, 22.165], [2.122, 4.417, 18.799], [1.071, 7.608, 22.441], [8.907, 9.361, 23.543], [6.737, 8.544, 14.729], [7.43, 5.862, 22.164], [2.351, 2.624, 17.964], [6.141, 4.096, 20.351], [7.761, 7.611, 23.978], [6.316, 4.112, 22.462], [10.156, 9.361, 21.956], [10.472, 0.945, 12.915], [6.051, 0.666, 20.374], [6.701, 7.387, 16.388], [5.975, 0.068, 11.518], [4.844, 9.48, 15.418], [2.327, 8.283, 16.424], [9.322, 1.993, 15.512], [3.006, 9.68, 15.326], [1.549, 3.126, 15.47], [5.382, 1.825, 12.278], [9.54, 4.608, 15.57], [3.698, 4.003, 19.944], [5.811, 5.445, 16.19], [7.309, 2.054, 14.222], [3.056, 6.515, 12.992], [5.998, 0.639, 16.91], [7.572, 1.354, 17.49], [0.589, 9.501, 18.278], [8.596, 6.116, 18.069], [4.307, 4.341, 16.29], [7.031, 10.128, 9.951], [0.409, 0.091, 15.649], [5.322, 1.685, 15.423], [9.729, 2.121, 19.924], [7.166, 4.406, 15.592], [8.934, 3.798, 19.72], [0.55, 1.722, 14.559], [4.575, 4.254, 13.29]]}, "structure_after_r2SCAN": {"cell_angstrom": [10.5, 10.5, 29.0], "elements": "O Si Si Si O O O Si O O O O O O O Si O O Si Si O O Si O O Si O O Si O Si O Si O Si O O O Si O O O O O Si Si O O O Si O O O O Si O O Si O O O O O Si O Si O Si Si Si O O O O Hf O O O Hf Hf O Hf O Hf Hf O O Hf O O O O Hf O O O O Hf Hf O O O Hf O O Hf O O O O Hf O Hf Hf O O Hf Hf Hf O O O O O O O O O Hf O O Hf Hf Hf Hf O O O O Hf O O O O Nb O O O Nb O O Ca O Nb Ca O Nb O O O O O O O Nb O O Nb O", "tags": "0001010110010101001110110111000101111000000100001001010101111010110001011212121111122222121211121222222211212221121212112122121111212212112221111111111111111111111111111", "positions_angstrom": [[7.743, 0.365, 5.35], [9.655, 6.299, 7.969], [7.18, 1.645, 6.225], [8.46, 6.152, 10.718], [1.966, 5.513, 5.552], [2.578, 4.026, 9.415], [10.245, 7.582, 7.184], [2.836, 9.622, 10.063], [1.884, 0.3, 10.634], [6.762, 8.245, 5.156], [7.498, 1.3, 7.803], [9.776, 0.332, 10.438], [8.402, 5.485, 7.318], [8.739, 7.792, 14.463], [0.429, 5.288, 7.891], [9.249, 0.371, 12.012], [3.124, 0.401, 6.577], [3.268, 7.054, 7.315], [2.17, 7.997, 12.431], [4.39, 3.257, 11.962], [7.009, 5.792, 10.15], [9.973, 4.476, 5.599], [5.487, 5.694, 10.596], [5.242, 6.438, 12.002], [5.882, 6.712, 7.143], [10.229, 4.82, 12.522], [8.471, 7.31, 11.819], [6.076, 9.449, 12.692], [1.796, 0.036, 7.447], [5.55, 1.588, 6.026], [4.544, 6.226, 7.901], [2.608, 8.252, 10.888], [3.195, 3.532, 7.993], [9.348, 6.677, 9.482], [1.764, 3.598, 10.738], [7.779, 1.112, 12.119], [9.942, 3.681, 13.602], [1.057, 1.199, 8.341], [6.973, 10.341, 8.352], [4.412, 6.795, 5.016], [4.245, 4.676, 7.519], [9.366, 8.758, 5.165], [4.045, 2.17, 8.102], [5.064, 4.132, 10.764], [7.913, 9.271, 5.745], [8.308, 4.665, 5.921], [7.144, 5.593, 5.118], [2.264, 9.379, 8.492], [2.872, 2.843, 11.66], [2.872, 6.86, 5.737], [5.365, 10.351, 7.994], [4.618, 6.446, 9.478], [7.734, 9.245, 7.394], [4.354, 10.164, 10.489], [6.051, 6.814, 5.531], [0.556, 2.602, 10.398], [7.751, 3.126, 5.895], [9.539, 7.833, 12.977], [0.588, 8.214, 12.553], [2.885, 9.073, 13.42], [10.117, 6.184, 13.384], [1.903, 3.441, 6.981], [9.025, 4.8, 11.411], [0.908, 4.65, 6.458], [1.104, 4.762, 11.639], [4.235, 5.965, 13.18], [0.64, 10.018, 6.476], [0.274, 8.526, 5.984], [4.538, 0.976, 7.144], [0.644, 1.064, 9.931], [1.712, 7.989, 5.347], [8.975, 9.475, 12.784], [5.112, 2.24, 17.611], [2.098, 6.15, 21.837], [4.932, 2.663, 19.549], [10.071, 2.655, 21.63], [0.661, 6.102, 17.72], [2.099, 9.651, 21.84], [1.784, 8.006, 17.982], [9.687, 6.061, 19.304], [2.836, 1.194, 14.351], [4.819, 5.964, 19.567], [2.919, 9.367, 18.869], [3.565, 9.65, 23.237], [6.229, 0.907, 22.135], [7.344, 2.658, 21.838], [4.816, 6.156, 21.653], [6.229, 7.904, 22.135], [8.689, 0.893, 19.818], [4.86, 0.904, 23.61], [0.828, 4.444, 19.88], [7.675, 4.407, 23.654], [4.732, 9.908, 19.552], [3.498, 1.174, 19.585], [8.501, 7.811, 19.786], [7.342, 9.656, 21.84], [8.521, 9.443, 17.796], [3.564, 2.649, 23.237], [8.821, 2.655, 23.218], [10.114, 7.905, 23.584], [7.673, 0.908, 23.653], [10.07, 6.154, 21.63], [3.563, 6.15, 23.235], [4.816, 9.655, 21.654], [5.814, 9.75, 17.861], [1.948, 0.876, 18.328], [2.416, 7.899, 23.653], [7.678, 10.44, 15.367], [2.417, 4.4, 23.653], [4.86, 7.901, 23.61], [0.985, 0.9, 22.118], [5.893, 6.156, 17.895], [7.182, 7.927, 18.108], [0.984, 4.4, 22.115], [0.787, 1.005, 20.049], [2.416, 0.899, 23.658], [3.528, 2.57, 15.844], [8.821, 6.154, 23.217], [9.387, 0.5, 16.639], [10.402, 1.92, 17.896], [10.115, 4.402, 23.586], [5.718, 7.938, 19.846], [10.112, 0.904, 23.586], [4.86, 4.403, 23.611], [3.308, 0.639, 16.736], [4.817, 2.657, 21.654], [3.12, 6.531, 18.531], [4.866, 6.617, 14.512], [9.67, 9.485, 19.549], [0.59, 7.87, 19.803], [2.099, 2.648, 21.839], [2.06, 4.681, 18.378], [0.984, 7.901, 22.115], [8.82, 9.654, 23.218], [6.992, 8.87, 14.48], [7.343, 6.155, 21.838], [2.353, 2.85, 17.615], [6.04, 4.389, 20.032], [7.674, 7.904, 23.652], [6.229, 4.406, 22.136], [10.07, 9.654, 21.63], [10.444, 1.17, 12.795], [5.974, 0.956, 20.065], [6.67, 7.625, 16.058], [5.96, 0.224, 11.435], [5.088, 9.768, 15.222], [2.383, 8.575, 16.17], [9.354, 2.11, 15.344], [3.217, 9.935, 15.082], [1.73, 3.304, 15.085], [5.288, 1.926, 12.163], [9.238, 5.864, 15.566], [3.608, 4.278, 19.563], [5.726, 5.709, 15.994], [7.582, 2.667, 14.037], [2.756, 6.534, 12.896], [6.09, 0.868, 16.619], [7.64, 1.554, 17.262], [0.484, 9.808, 17.96], [8.578, 6.438, 17.681], [4.291, 4.528, 16.242], [7.06, 10.168, 9.942], [0.603, 0.402, 15.521], [5.511, 1.968, 15.161], [9.68, 2.403, 19.593], [7.119, 4.774, 15.29], [8.884, 4.098, 19.398], [0.532, 2.004, 14.431], [4.339, 4.308, 13.243]]}, "run_times": ["melt and quench of 2 cells with the learned potential PET-MAD, 64 runs (169 atoms): 3,051 to 6,367 s each on 4 vCPUs (AMD EPYC).", "r²SCAN relaxation, 128 runs (169 atoms): 98 to 828 s each on 16 vCPUs (AMD EPYC, Intel Xeon).", "HSE06 single point, 3 runs (169 atoms): 492 to 898 s each on 16 vCPUs (AMD EPYC, Intel Xeon)."]}